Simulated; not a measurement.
{"formula": "TaCo2Rh", "space_group": "P4/mmm", "property": "magnetic moments under pressure", "method": {"name": "r²SCAN, from cells of slightly less and more volume with the shape and atoms relaxed, at 0 K", "program": "dft", "known_error": "In our tests of r²SCAN on three strongly magnetic metals, the net moment's fall with pressure was within 12% of the measured one in two of them, but three times too small in YFe₂, and in 29 crystals whose d ln m/d ln V was 1 or more, another meta-GGA found no magnetic order in half, and typically differed by a factor of two in the rest."}, "notes": ["The values leave out spin–orbit coupling.", "The remaining notes are on the crystal's structure and ground state.", "r²SCAN puts the magnetic metals Cr, Fe and Co too low in energy beside many of their compounds, so one that has been made can seem unstable, most of all where that element is among its competing phases.", "r²SCAN can give a metal moments that are too large, or that the real one lacks, and can choose the wrong order."], "values": {"log_moment_slope_with_log_volume": 2.0, "hydrostatic_bulk_modulus_GPa": 218}, "structure": {"cell": {"a": 3.701, "c": 3.782}, "sites": [["Ta", "1a", 0, 0, 0], ["Co", "2e", 0, 0.5, 0.5], ["Rh", "1c", 0.5, 0.5, 0]], "relaxed_in": "r²SCAN", "starting_structure": "a calculated one from the Alexandria database"}, "ground_state": {"method": "r²SCAN", "program": "dft", "energy_above_hull_meV_per_atom": 27, "magnetic_order": "ferromagnetic"}, "notes_on_the_results": {"notes": ["With 2% less and more volume (steps of 0.02 in ln V), and the shape and atoms relaxed, in the same magnetic order, the pressure changes by +4.55 and −4.15 GPa, which is a bulk modulus of 218 GPa. Each 1% of volume changes a by 0.17% and c by 0.67%.", "The integral of the spin density's size, which is 0.83 μB per atom, changes by −4.41% when squeezed and by +3.61% when stretched, so d ln m/d ln V is 2.00. The net moment changes by −0.046 and +0.022 μB per formula unit."]}, "run_times": {"this_property": ["r²SCAN relaxation in a fixed cell, 7 runs (4 atoms, 3,888 k-points, spin-polarised, 1 step): 8 to 27 s each on 16 vCPUs, summing to 83 s."]}}